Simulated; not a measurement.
{"formula": "LaYPdZn", "space_group": "Amm2", "property": "orbital make-up of the electronic states", "method": {"name": "r²SCAN, with Löwdin's projections of the states", "program": "our DFT code", "known_error": "In our tests on 61 crystals, our DFT code and VASP agreed within 0.05 eV on a centre and 1 point on a share nine times in ten, but another choice of orbitals often changes a share by 10 to 60% of itself, and typically moves a centre by 0.1 eV, or by 0.3 for an early metal's d and 0.7 for a metal's p."}, "notes": ["Our DFT code projects the states on free atoms' orbitals, made orthogonal by Löwdin's method, and our own script averages over energy, so counts and shares are approximate.", "A shell's centre is the mean energy of the middle 80% of its filled states, over all its element's atoms, and its marks are the means around their 10% and 90% points. Its count includes its share of the bonds, so a formally empty shell has one too.", "In our tests against measurement (in arXiv:1505.05245 and arXiv:2007.11150), r²SCAN put the d states of Zn and Cd 1.6 to 3.2 eV too high.", "Energies are from the Fermi level, and states are counted down to −12 eV, or −17 for La 5d, Y 4d and Zn 3d. A shell may have gaps between its marks, so its centre is a mean and needn't be a level. Weight in a distant band can pull a mark far out, and the centre too.", "Densities of states are of both spins, and are converged to about 5%, except beside narrow peaks and in dips. Those at the Fermi level are averaged over about 0.1 eV, so beside a steep edge they take in its tail.", "The rest of the states lies in shells that aren't named, such as most elements' outer s, or in no orbital, as between the atoms. Most metals' empty p shells aren't projected on, so their neighbours' counts and shares take in part of that weight.", "The d shells of La and Y are wide enough to take in part of the neighbours' states, so their weight in the filled states and at the Fermi level can be too high.", "The f shell of La is empty in the free atom, so its count is mixed in from other states, and its weight in the filled states and at the Fermi level depends much on the projection."], "structure": {"cell": {"a": 4.626, "b": 3.988, "c": 10.754}, "sites": [["La", "2a", 0, 0, 0], ["Y", "2b", 0.5, 0, 0.2802], ["Pd", "2a", 0, 0, 0.7168], ["Zn", "2b", 0.5, 0, 0.5728]], "relaxed_in": "r²SCAN", "starting_structure": "a calculated one from the Alexandria database"}, "values": {"filled_shells": {"La 5d": {"electrons_per_atom": 2.5, "centre_eV": -1.79, "lower_mark_eV": -4.4, "upper_mark_eV": -0.2}, "La 4f": {"electrons_per_atom": 0.2, "centre_eV": -1.57, "lower_mark_eV": -4.1, "upper_mark_eV": -0.1}, "Y 4d": {"electrons_per_atom": 2.0, "centre_eV": -1.69, "lower_mark_eV": -4.3, "upper_mark_eV": -0.2}, "Pd 4d": {"electrons_per_atom": 9.3, "centre_eV": -3.35, "lower_mark_eV": -3.9, "upper_mark_eV": -2.7}, "Zn 3d": {"electrons_per_atom": 9.9, "centre_eV": -7.35, "lower_mark_eV": -7.4, "upper_mark_eV": -7.3}}, "states_at_the_fermi_level_per_eV_per_atom": 0.99, "mean_states_per_eV_per_atom_in_ranges_from_the_fermi_level": {"−1.5 to 0 eV": 0.62, "−0.3 to 0 eV": 0.88, "0 to 0.3 eV": 0.92, "0 to 1.5 eV": 1.06}, "shares_at_the_fermi_level_percent": {"La 5d": 37, "Y 4d": 30, "La 4f": 4, "Pd 4d": 3, "the rest": 25}, "states_at_the_fermi_level_per_eV_per_atom_of_its_element": {"La 5d": 1.48, "La 4f": 0.16, "Y 4d": 1.18, "Pd 4d": 0.13, "Zn 3d": 0.014}}, "ground_state": {"method": "r²SCAN", "program": "our DFT code", "energy_above_hull_meV_per_atom": 57, "magnetic_order": "none"}, "notes_on_the_results": {"notes": ["Within 1.5 eV of the Fermi level the density of states, per eV and atom and averaged over about 0.1 eV, is highest (1.28) at +0.45 eV. Within 1.5 eV of the Fermi level it is lowest (0.28) at the lower end of that range."]}, "run_times": {"this_property": ["Our DFT code, r²SCAN single point with density of states (4 atoms, 800 k-points, 4,536-point k-mesh for the density of states): 31 s on 16 vCPUs (AMD EPYC)."]}}